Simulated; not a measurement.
{"formula": "ZnS", "space_group": "R3m", "property": "spin–orbit splittings at the band edges", "method": {"name": "r²SCAN with spin–orbit coupling", "program": "dft", "known_error": "In our tests on 11 semiconductors with no atom heavier than tellurium, r²SCAN's split-off energies were typically 5% under the measured ones (in Carrier and Wei, arXiv:cond-mat/0403409), while its gaps are usually too narrow, and its spin splittings have had only one test against measurement (Sakano et al., arXiv:1205.3005)."}, "notes": ["The bands, and so the gap, were made self-consistent with spin–orbit coupling, with no atom moved.", "The remaining notes are on the crystal's structure and ground state.", "The gap in r²SCAN is typically 20 to 30% too narrow, by our tests."], "values": {"r²SCAN_gap_without_the_coupling_eV": 2.72, "r²SCAN_gap_with_the_coupling_eV": 2.7, "valence_top_at": "Γ", "conduction_bottom_at": "Γ", "valence_spin_splitting_meV": 0, "valence_spin_splitting_coefficient_α_eV_Å": "under 0.05", "conduction_spin_splitting_meV": 0, "conduction_spin_splitting_coefficient_α_eV_Å": "under 0.05"}, "measured": ["Measured on ZnS (zincblende, F-43m): band gap 3.8 eV (direct).", "Measured on ZnS (zincblende, F-43m): band gap 3.7 eV (300 K).", "Measured on ZnS (β, F-43m): band gap 3.6 eV (0 K)."], "structure": {"cell": {"a": 3.81, "c": 168.164}, "sites": [["Zn", "3a", 0, 0, 0], ["Zn", "3a", 0, 0, 0.0371], ["Zn", "3a", 0, 0, 0.0741], ["Zn", "3a", 0, 0, 0.1297], ["Zn", "3a", 0, 0, 0.1852], ["Zn", "3a", 0, 0, 0.2408], ["Zn", "3a", 0, 0, 0.2963], ["Zn", "3a", 0, 0, 0.3519], ["Zn", "3a", 0, 0, 0.426], ["Zn", "3a", 0, 0, 0.4815], ["Zn", "3a", 0, 0, 0.5556], ["Zn", "3a", 0, 0, 0.5926], ["Zn", "3a", 0, 0, 0.6482], ["Zn", "3a", 0, 0, 0.7223], ["Zn", "3a", 0, 0, 0.7778], ["Zn", "3a", 0, 0, 0.8333], ["Zn", "3a", 0, 0, 0.8704], ["Zn", "3a", 0, 0, 0.9445], ["S", "3a", 0, 0, 0.0139], ["S", "3a", 0, 0, 0.0509], ["S", "3a", 0, 0, 0.088], ["S", "3a", 0, 0, 0.1435], ["S", "3a", 0, 0, 0.1991], ["S", "3a", 0, 0, 0.2547], ["S", "3a", 0, 0, 0.3102], ["S", "3a", 0, 0, 0.3658], ["S", "3a", 0, 0, 0.4398], ["S", "3a", 0, 0, 0.4954], ["S", "3a", 0, 0, 0.5694], ["S", "3a", 0, 0, 0.6065], ["S", "3a", 0, 0, 0.662], ["S", "3a", 0, 0, 0.7362], ["S", "3a", 0, 0, 0.7917], ["S", "3a", 0, 0, 0.8472], ["S", "3a", 0, 0, 0.8843], ["S", "3a", 0, 0, 0.9584]], "relaxed_in": "r²SCAN", "starting_structure": "a calculated one from the Materials Project"}, "ground_state": {"method": "r²SCAN", "program": "dft", "energy_above_hull_meV_per_atom": 0, "magnetic_order": "none"}, "notes_on_the_results": {"notes": ["Without the coupling, the conduction edge at Γ has three levels within 241 meV. With it, the second pair of levels there lies 209 meV higher than the first, and the third 241 meV higher. The closest fit to one threefold level has a split-off energy of under 1 meV. That doesn't count as a value, since unrelated levels can fit so small an energy by chance.", "Without the coupling, the valence edge isn't a threefold level that lies clear of the other bands, so it gets no split-off energy.", "Spins at the valence edge: the band's two branches lie within 1 meV of each other. Near Γ they have no splitting that is linear in k, or one with a coefficient under 0.05 eV Å. The fit gives about 0.012, which is too small to be resolved here.", "Spins at the conduction edge: the band's two branches lie within 1 meV of each other. Near Γ they have no splitting that is linear in k, or one with a coefficient under 0.05 eV Å."]}, "run_times": {"this_property": ["r²SCAN+SOC single point with band energies (36 atoms, 49 k-points, with a search for the band edges over many further k-points): 4.6 min on 16 vCPUs (Intel Xeon)."]}}